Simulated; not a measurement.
{"formula": "Y2PtTe", "space_group": "R-3m", "property": "plasma frequency and Fermi velocity", "method": {"name": "r²SCAN+rVV10", "program": "The DFT code and BoltzTraP2 26.3.1", "known_error": "In our tests on 28 metals, its plasma frequencies missed the measured ones by 13% in the median and were mostly too high, most of all in the magnets Fe and FeSn, at 1.7 and 2.6 times the measured."}, "notes": ["BoltzTraP2 interpolated the bands from 1513 irreducible k-points. The sums over the Fermi surface are at 300 K, without spin–orbit coupling. The plasma frequency is Drude's, unscreened. All electrons are taken to have one mean free path λ, which isn't calculated. Correlations that make electrons heavier are left out."], "values": {"plasma_frequency_eV": 2.99, "rms_fermi_velocity_1e5_m_per_s": 3.8, "resistivity_times_mean_free_path_1e-16_ohm_m2": 24.4, "lowest_plasma_frequency_eV": 2.74, "highest_plasma_frequency_eV": 3.45, "resistivity_times_mean_free_path_along_best_axis_1e-16_ohm_m2": 19.0, "resistivity_times_mean_free_path_along_worst_axis_1e-16_ohm_m2": 28.4}, "structure": {"cell": {"a": 4.13, "c": 21.715}, "sites": [["Y", "6c", 0, 0, 0.2626], ["Pt", "3a", 0, 0, 0], ["Te", "3b", 0, 0, 0.5]], "relaxed_in": "r²SCAN+rVV10", "starting_structure": "a calculated one from the Alexandria database"}, "ground_state": {"method": "r²SCAN+rVV10", "program": "dft", "energy_above_hull_meV_per_atom": 64, "magnetic_order": "none"}, "notes_on_the_results": {"notes": ["The plasma frequency is 2.74 eV in the ab plane and 3.45 along c, with a root mean square of 2.99. On their own k-mesh, these sums have 0.63 states per eV and atom at the Fermi level.", "The resistivity times λ is 28.4 × 10⁻¹⁶ Ω m² in the ab plane and 19.0 along c, with a harmonic mean of 24.4."]}, "run_times": {"this_property": ["r²SCAN+rVV10 single point with band energies, 2 runs (4 atoms, 500 k-points): 14 s (bands at 98 k-points) and 16 s (bands at 213 k-points) on 4 vCPUs (Intel Xeon).", "r²SCAN+rVV10 single point with band energies, 5 runs (4 atoms, 500 k-points): from 4 s (bands at 320 k-points) to 7 s (bands at 1,513 k-points) on 16 vCPUs, summing to 26 s.", "BoltzTraP2, band interpolation and Boltzmann transport, 4 runs (4 atoms, 2 bands): from 4 s (98 irreducible k-points) to 13 s (1,513 irreducible k-points) on 4 vCPUs (Intel Xeon), summing to 26 s.", "Together these used 11 vCPU-minutes."]}}